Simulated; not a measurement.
{"formula": "AuTeI", "space_group": "P2_1/c", "property": "the gap in a hybrid whose exact exchange follows the crystal's screening at every distance", "method": {"name": "a range-separated dielectric-dependent hybrid, starting from the crystal as relaxed in r²SCAN+rVV10", "program": "dft", "run_in": "DD-RSH-CAM with spin–orbit coupling", "in_general": "DD-RSH-CAM (Chen et al., 2018, Phys. Rev. Materials 2, 073803) has full exact exchange at short range, and at long range a share 1/ε∞, by r²SCAN. Elements beyond Ni bring spin–orbit coupling, except beside some lanthanides. Zero-point motion is omitted. On 37 semiconductors without O or Cu, at measured cells, its mean error was 0.16 eV, and plain HSE06's 0.22. Many oxides' gaps are 0.5 to 1 eV too wide. The DFT code gives the permittivity, the screening and the levels. Our own scripts fit the range, and find the band edges, taking levels between the k-mesh's points from a like hybrid of shorter range.", "caveats": ["Where a band edge is made of d levels whose shell isn't full, DD-RSH-CAM's gap can be far too wide: by 1 to 3 eV in the monoxides from MnO to NiO (Liu et al., 2020, J. Phys.: Condens. Matter 32, 015502). In our tests it is 0.7 eV too wide in TiO₂, whose shell is empty, and in LiCoO₂, whose cobalt has no moment, it is 6.5 eV where HSE06 gives 4.2."]}, "notes": ["Where a band edge is made of d levels whose shell isn't full, DD-RSH-CAM's gap can be far too wide: by 1 to 3 eV in the monoxides from MnO to NiO (Liu et al., 2020, J. Phys.: Condens. Matter 32, 015502). In our tests it is 0.7 eV too wide in TiO₂, whose shell is empty, and in LiCoO₂, whose cobalt has no moment, it is 6.5 eV where HSE06 gives 4.2."], "caution": "Some of these results are doubtful; see the notes after them.", "structure": {"cell": {"a": 7.282, "b": 7.672, "c": 7.309, "beta": 105.5}, "sites": [["Au", "4e", 0.0312, 0.1372, 0.2663], ["Te", "4e", 0.1764, 0.634, 0.9862], ["I", "4e", 0.3214, 0.0899, 0.1063]], "relaxed_in": "r²SCAN+rVV10", "starting_structure": "a measured one from the Crystallography Open Database"}, "values": {"band_gap_by_DD-RSH-CAM_in_eV": 1.17, "excess_of_the_least_direct_gap_over_the_band_gap_by_DD-RSH-CAM_in_eV": 0.15, "electronic_permittivity_by_r²SCAN": 11.62, "inverse_range_of_the_screening_in_Å⁻¹": 1.17}, "notes_on_the_results": {"notes": ["The DFT code calculated the crystal as relaxed in r²SCAN+rVV10, with no atom moved, and made its orbitals self-consistent in the dielectric-dependent hybrid DD-RSH-CAM. Here its share of exact exchange falls from 100% at short range to 8.6% at long range, and the rest is PBE's. The share is half way down when two electrons are 0.41 Å apart.", "The share at long range is the inverse of the electronic permittivity, which by perturbation theory in r²SCAN is 11.6, the mean of the principal values 7.1, 12.8 and 15.0. One share is a rough description of screening that differs so much by direction.", "The inverse range, μ = 1.17 Å⁻¹, is fitted to the screening, as calculated at 1636 wavevectors in the random-phase approximation on r²SCAN's bands.", "Band gap in DD-RSH-CAM, with spin–orbit coupling: 1.17 eV, indirect, from Γ to a point near k = (0, 0.4, 0). The least direct gap is 1.33 eV, at a point near k = (0, 0.4, 0). Without the coupling the band gap is 1.38 eV. The change that the coupling makes was found on a coarser k-mesh. Here k is in the reciprocal axes of the conventional cell."]}, "run_times": {"this_calculation": ["r²SCAN DFPT permittivity and Born charges with their ground state (12 atoms, 60 k-points, 60-point k-mesh for the density and further k-points of its own for the field's response): 2.4 min on 16 vCPUs (Intel Xeon).", "RPA@r²SCAN dielectric matrix at one q-point with its ground state (12 atoms, 2 k-points, 1,641 empty bands, 150 eV screening cutoff): 58 s on 16 vCPUs (Intel Xeon).", "DD-RSH-CAM single point (12 atoms, 40 k-points): 81 s on 32 vCPUs (AMD EPYC).", "DD-RSH-CAM single point (12 atoms, 12 k-points): 56 s on 16 vCPUs (Intel Xeon).", "DD-RSH-CAM's screened stand-in single point with band energies (12 atoms, 40 k-points, bands at 10 k-points): 2.1 min on 32 vCPUs (AMD EPYC).", "DD-RSH-CAM's screened stand-in single point with band energies (12 atoms, 12 k-points, bands at 12 k-points): 2.9 min on 16 vCPUs (AMD EPYC).", "r²SCAN+SOC single point with band energies (12 atoms, 16 k-points, with a search for the band edges over many further k-points): 26 s on 16 vCPUs (Intel Xeon).", "DD-RSH-CAM+SOC single point (12 atoms, 12 k-points): 12 min on 16 vCPUs (Intel Xeon).", "DD-RSH-CAM's screened stand-in+SOC single point with band energies (12 atoms, 12 k-points, bands at 4 k-points): 8.7 min on 32 vCPUs (Intel Xeon).", "Together these used 12 vCPU-hours."]}}